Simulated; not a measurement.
{"formula": "CaCoP", "space_group": "P4/nmm", "property": "relaxed structure and formation energy", "method": {"name": "r²SCAN+rVV10", "program": "dft", "known_error": "On layered crystals in our tests, it missed measured formation enthalpies by 0.08 eV per atom and volumes by 1.9% on average. Its competing phases and elements may have used any of our builds. Put on one zero, their energies agreed within 0.13 meV per atom in nine of ten, but about one magnetic run in fifty ended in another state."}, "notes": ["A learned potential took the relaxation's first steps, and DFT finished it. No distortion of lower symmetry was looked for, except any that an order of spins or orbitals brings, so the crystal may be unstable against one.", "The hull is built from a list of measured and predicted phases of these elements, in the same method. Most of those were relaxed by a learned potential and then loosely by DFT, which in a few left the potential's cell as it was.", "In our tests the cohesive energies of 22 transition metals missed by 0.4 eV per atom on average, and a compound carries its elements' errors in proportion.", "The states at the Fermi level are averaged over about 0.1 eV.", "Our list of phases has no other structure of this formula, so none was compared.", "r²SCAN puts the magnetic metals Cr, Fe and Co too low in energy beside many of their compounds, so one that has been made can seem unstable, most of all where that element is among its competing phases. In our tests, the formation energies of CoSb, Co₂P, Zr₂Co, HfCo₂, FeGe, FeSi and Cr₃Si lay about 0.1 to 0.2 eV per atom above measured ones, but those of Pt's alloys with Cr or Fe (CrPt₃, FePt, FePt₃ and Fe₃Pt) lay about as far below.", "r²SCAN+rVV10 can give a metal moments that are too large, or that the real one lacks, and can choose the wrong order."], "caution": "Some of these results are doubtful; see the notes after them.", "structure": {"origin_choice": 2, "cell": {"a": 3.755, "c": 7.96}, "sites": [["Ca", "2c", 0.25, 0.25, 0.3029], ["Co", "2a", 0.75, 0.25, 0], ["P", "2c", 0.25, 0.25, 0.8533]], "relaxed_in": "r²SCAN+rVV10", "before_relaxation": {"source": "a calculated one from the Alexandria database", "space_group": "P4/nmm", "origin_choice": 2, "cell": {"a": 3.744, "c": 8.139}, "sites": [["Ca", "2c", 0.25, 0.25, 0.3038], ["Co", "2a", 0.75, 0.25, 0], ["P", "2c", 0.25, 0.25, 0.8495]]}}, "values": {"formation_energy_eV_per_atom": -0.826, "energy_above_hull_meV_per_atom": 97, "cohesive_energy_eV_per_atom": 4.41, "band_gap_eV": 0.0, "states_at_fermi_level_per_eV_per_atom": 0.47, "unenhanced_sommerfeld_coefficient_mJ_per_K2_per_mol_of_atoms": 1.1, "density_g_per_cm3": 3.85, "volume_Å3_per_atom": 18.7, "magnetic_order": "ferromagnetic", "kind_of_order_is_decided_in_this_method": false, "net_moment_μB_per_formula_unit": 0.51, "dimensions_of_bonding": 2, "is_polar": false, "nearest_neighbours_Å": {"Co–P": 2.21, "Ca–P": 2.93}, "neighbours": {"Ca": "4 P at 2.93 Å [CaP₄, all to one side, with angles of 80 and 130°; 1 more P at 3.58 Å]", "Co": "4 P at 2.21 Å and 4 Co at 2.66 Å [CoP₄ tetrahedron, angles 106 to 116°]", "P": "4 Co at 2.21 Å and 4 Ca at 2.93 Å"}, "shortest_distances_of_other_pairs_Å": {"Ca–Co": 3.06, "Ca–Ca": 3.75}, "lowest_mixture_of_other_formulas": [{"formula": "Ca4P3", "space_group": "Pbam", "share_of_atoms": 0.53, "formation_energy_eV_per_atom": -1.353, "structure_is_by_analogy": true}, {"formula": "Ca2Co12P7", "space_group": "P-6", "share_of_atoms": 0.318, "formation_energy_eV_per_atom": -0.647, "structure_is_from": "the Materials Project"}, {"formula": "Co", "share_of_atoms": 0.151}], "energy_above_that_mixture_meV_per_atom": 97}, "notes_on_the_results": {"notes": ["Through its 4 P, Ca shares edges with 4 Ca and 4 Co, and corners with 4 Ca (Ca–P–Ca 130°) and 8 Co. Through its 4 P, Co shares edges with 4 Ca and 4 Co, and corners with 8 Ca and 4 Co (Co–P–Co 116°).", "The strongest bonds, judged by their lengths, form layers, and the shortest contact between those is Ca–Ca at 4.11 Å.", "The formation energy is relative to fcc Ca, ferromagnetic fcc Co (lower in r²SCAN+rVV10 than its usual form) and black P (measured enthalpies usually start from red P or else from white P, which lies higher).", "The relaxed crystal is itself among the listed phases, one from Alexandria.", "The magnetic order is undecided, since the lowest states are too close to rank with confidence.", "The Ca–Ca contact of 4.11 Å isn't counted as a bond, but is at most 5% longer than the bonds in Ca metal, so the crystal's bonding may well be three-dimensional after all."]}, "run_times": {"relaxation_and_ground_state": ["The learned potential PET-OMat, first guess at the structure, which DFT may not use (6 atoms): 10 s on 4 vCPUs (Intel Xeon).", "r²SCAN+rVV10 single point, 5 runs (6 atoms): from 8 s (72 k-points, spin-polarised) to 14 s (512 k-points, spin-polarised, light settings) on 4 vCPUs (AMD EPYC), summing to 57 s.", "r²SCAN+rVV10 single point, 9 runs (spin-polarised, light settings): from 8 s (12 atoms, 256 k-points) to 27 s (24 atoms, 128 k-points) on 16 vCPUs (AMD EPYC), summing to 2.3 min.", "r²SCAN+rVV10 relaxation, 9 runs (spin-polarised): from 14 s (6 atoms, 384 k-points, 7 steps) to 64 s (24 atoms, 100 k-points, 7 steps) on 16 vCPUs (AMD EPYC), summing to 4.3 min.", "r²SCAN+rVV10 single point (6 atoms, 384 k-points, spin-polarised, light settings): 2.0 min on 4 vCPUs (AMD EPYC).", "r²SCAN+rVV10 single point with band energies (6 atoms, 800 k-points, bands at 205 k-points, spin-polarised): 11 s on 16 vCPUs (AMD EPYC).", "Together these used 2.0 vCPU-hours."]}}